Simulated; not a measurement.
{"formula": "CrZr3S6", "space_group": "R-3", "property": "magnetic ground state among collinear orders", "method": {"name": "r²SCAN", "program": "dft", "known_error": "On metals of V to Ni other than oxides and halides in our tests, it told rightly whether a magnet has a net moment or is an antiferromagnet in 82 of 96, made strong magnets' net moments 14% too large on average, and gave moments to 13 of 22 that have no magnetic order. Its competing phases and elements may have used one too. Put on one zero, their energies agreed within 0.13 meV per atom in nine of ten, but about one magnetic run in fifty ended in another state."}, "notes": ["The moments are spins alone, and a site's is that within a sphere whose radius is about 0.4 of its atom's shortest bond.", "A label such as Zr2 counts that element's sites, in the structure's order.", "Without a U, r²SCAN can turn an insulating sulfide or selenide with moments into a metal, as r²SCAN did GaV₄S₈ in our tests, though most such metals had no gap in HSE06 either.", "r²SCAN can give a metal moments that are too large, or that the real one lacks, and can choose the wrong order."], "caution": "Some of these results are doubtful; see the notes after them.", "structure": {"cell": {"a": 6.256, "c": 18.162}, "sites": [["Cr", "3a", 0, 0, 0], ["Zr", "3b", 0, 0, 0.5], ["Zr", "6c", 0, 0, 0.174], ["S", "18f", 0.0055, 0.326, 0.0826]], "relaxed_in": "r²SCAN", "starting_structure": "a calculated one from the Alexandria database"}, "values": {"magnetic_order": "antiferromagnetic", "kind_of_order_is_decided_in_this_method": true, "net_moment_μB_per_formula_unit": 0.0, "site_moments_μB": {"Cr": [3.39, -3.39], "Zr2": [0.08, -0.08]}, "list_of_orders": [{"order": "the ground state's order (spins opposed in none of the Cr–Cr pairs at 6.26 Å and all at 7.05 Å)", "energy_meV_per_magnetic_atom": -66}, {"order": "spins opposed in 2/3 of the Cr–Cr pairs at 6.26 Å and 2/3 at 7.05 Å", "energy_meV_per_magnetic_atom": -9.1}, {"order": "parallel spins", "energy_meV_per_magnetic_atom": 0}, {"order": "spins opposed in 2/3 of the Cr–Cr pairs at 6.26 Å and 1/3 at 7.05 Å", "energy_meV_per_magnetic_atom": 1.5}]}, "ground_state": {"method": "r²SCAN", "program": "dft", "energy_above_hull_meV_per_atom": 6}, "notes_on_the_results": {"notes": ["By their coarse meshes of k-points, the list's energies can be several meV off.", "Spins are parallel out to 6.26 Å, and opposed in all of the Cr–Cr pairs at 7.05 Å and in all at 9.43 Å. The spins form alternating (001) layers, 6.1 Å apart. With its spins parallel, the net moment is 4.01 μB per formula unit, which counts the spin outside the spheres too.", "This is the lowest state found from six collinear starts. The list's distances and energies, per Cr, are from rougher runs with fewer k-points, on the structure relaxed from parallel spins. With the full k-points, and relaxed only where that promised a gain, this state lies 63 meV per Cr below parallel spins. Relaxing this order promised next to no gain, so its structure is the one to which the parallel start relaxed.", "The Cr ions lie on a symmetry axis and, by a rough count from the net moment, may have their d level partly filled. Uniform strains that split it led to no clearly lower state, but no run started from a Jahn–Teller distortion that alternates from ion to ion. So r²SCAN could have missed a gap that needs such a distortion, or an order of the orbitals or charges."]}}